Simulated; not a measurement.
{"formula": "Ba2Cu(AsO4)2", "space_group": "C2/m", "property": "magnetic ground state among collinear orders", "method": {"name": "r²SCAN", "program": "dft", "known_error": "On insulators without a U in our tests, it told rightly whether a magnet has a net moment or is an antiferromagnet in 124 of 135, missed measured ordered moments by 0.4 μB on average, and gave an order to 9 of 22 that really have none. Its competing phases and elements may have used one too. Put on one zero, their energies agreed within 0.13 meV per atom in nine of ten, but about one magnetic run in fifty ended in another state."}, "notes": ["The moments are spins alone, and a site's is that within a sphere whose radius is about 0.4 of its atom's shortest bond.", "A label such as O3 counts that element's sites, in the structure's order."], "caution": "Some of these results are doubtful; see the notes after them.", "values": {"magnetic_order": "antiferromagnetic", "kind_of_order_is_decided_in_this_method": true, "net_moment_μB_per_formula_unit": 0.0, "site_moments_μB": {"Cu": [0.67, -0.67], "O3": [0.06, -0.06]}, "list_of_orders": [{"order": "the ground state's order (spins opposed in all of the Cu–Cu pairs at 5.32 Å, half at 6.75 Å and all at 7.09 Å)", "energy_meV_per_magnetic_atom": -14.8}, {"order": "spins opposed in all of the Cu–Cu pairs at 5.32 Å, half at 6.75 Å and none at 7.09 Å", "energy_meV_per_magnetic_atom": -14.8}, {"order": "spins opposed in none of the Cu–Cu pairs at 5.32 Å, all at 6.75 Å and all at 7.09 Å", "energy_meV_per_magnetic_atom": -0.2}, {"order": "spins opposed in none of the Cu–Cu pairs at 5.32 Å, all at 6.75 Å and none at 7.09 Å", "energy_meV_per_magnetic_atom": -0.2}, {"order": "parallel spins", "energy_meV_per_magnetic_atom": 0}]}, "structure": {"cell": {"a": 12.417, "b": 5.323, "c": 7.095, "beta": 106.93}, "sites": [["Ba", "4i", 0.3266, 0, 0.283], ["Cu", "2a", 0, 0, 0], ["As", "4i", 0.3667, 0, 0.7978], ["O", "4i", 0.2337, 0, 0.6473], ["O", "4i", 0.4567, 0, 0.6641], ["O", "8j", 0.1212, 0.2443, 0.0507]], "relaxed_in": "r²SCAN", "starting_structure": "a calculated one, made by putting other elements into a structure from the Materials Project or the Crystallography Open Database and relaxing it with the learned potential PET-OMat"}, "ground_state": {"method": "r²SCAN", "program": "dft", "energy_above_hull_meV_per_atom": 5}, "notes_on_the_results": {"notes": ["By their coarse meshes of k-points, the list's energies can be several meV off.", "Spins are opposed in all of the Cu–Cu pairs at 5.32 Å and in half at 6.75 Å. The spins form alternating (1 1 −1) layers, 4.2 Å apart.", "This is the lowest state found from seven collinear starts. The list's distances and energies, per Cu, are from rougher runs with fewer k-points, on the structure relaxed from parallel spins. With the full k-points, and relaxed only where that promised a gain, this state lies 14.8 meV per Cu below parallel spins. Relaxing this order promised next to no gain, so its structure is the one to which the parallel start relaxed. The list leaves out further states, from 0.0 up.", "Without a U, the gap in r²SCAN of a compound with moments on an open d shell can be several times too narrow."]}}